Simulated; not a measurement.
{"film": "amorphous In–Ga–Zn oxide (In:Ga:Zn = 4:1:1)", "defect": "one added H", "method": "Plane-wave PAW DFT in VASP 6.6.1, with the potentials In_d, Ga_d_GW, Zn, O and H, at 450 eV, in a periodic amorphous cell of about 72 metal atoms, made self-consistent at the one k-point (¼, ¼, ¼). Each run begins with a rough one in PBEsol, which in a charged cell gives a BRMIX warning, as it starts from neutral atoms. Every run is a single point at a structure that r²SCAN relaxed in our DFT code, in a cell that a learned potential had quenched. A defect's structure is a minimum from a search about one site. It needn't be the lowest there, nor its charge the stable one. The cell has one defect for about 100 O, and a uniform background cancels any charge. Its O are matched to the perfect film's by the least movement, which also names any vacant site, and a distance from the defect is from the nearest of that site and its H. r²SCAN and LAK are meta-GGAs, and HSE06 is a screened hybrid. A quadrupole coupling, as NMR sees it, is C_Q = eQV_zz/h, where V_zz is the largest principal value in size of the electric field gradient at the nucleus, with the atoms at rest and no spin. η is that tensor's asymmetry, from 0 to 1, and near 1 the sign of C_Q means little. Q is 2.85783 for ²H, −25.58 for ¹⁷O, 772 for ¹¹⁵In, 107 for ⁷¹Ga and 122 for ⁶⁷Zn, in mb (Pyykkö, Mol. Phys. 116, 1328, 2018), the last good to 8%. The cores are frozen, so their polarisation is left out. The atoms described are any H, any hydroxyl's O, the nearest metal to any H on metal and, where electrons are trapped, the nearby metal or pair of metals whose spheres gain most s electrons in r²SCAN. Beside an H, those must also match the metals that hold the electrons in our DFT code. If that leaves no O or no metal, the most changed one is added, which is that within 4 Å whose 1s level the defect moves most, up or down. In, Ga and Zn count as bonded to O within 2.65, 2.35 and 2.5 Å, and to H within 2.45, 2.2 and 2.25, and H to O within 1.3.", "film's_making": "The film is modelled by 7 cubic, periodic and stoichiometric cells of 174 atoms, with no surface and no hydrogen of their own. A learned potential cooled each from a melt, at 10 K/ps from 1,900 to 700 K, at no pressure. 1 more of this film's cells was dropped for beginning to crystallise. r²SCAN relaxed the cells to zero pressure, though a cube keeps a shear stress of about 1 GPa, and aged them: it put a vacancy (neutral, and +2) or a proton at each O, or a hydride beside each metal atom, relaxed, undid that and relaxed again, and kept any form that was over 0.04 eV lower with no O–O or metal–metal bond. A wider search can still find lower ones. A sputtered or ALD film isn't made so, and its structure may differ.", "known_errors": "Against PySCF's r²SCAN with all electrons in 11 small molecules, the gradients at In, Ga and Zn were on average 10 to 12% too small with the usual potentials, and 2 to 4% with semicore ones, which free the next s and p shells. With either they were about 4% too small at O, and 3% too large at H. In four cells of amorphous InGaZnO₄, semicore potentials raised In's by 10%, Ga's by 9% and Zn's by 4%. No value here is corrected for that. In five defects' cells with the usual potentials, a cutoff of 600 eV or four k-points moved an element's in r²SCAN by under 1% on average. No larger cell was tried, and no second code has repeated a film.", "lab_check": "Against seven measured couplings of Zn, Ga and O in crystalline oxides and hydroxides, r²SCAN's median miss was 20%, which misses our bar of 15%, LAK's 20% and HSE06's 18%. r²SCAN's were 20 to 26% too small at three Ga, 43% at the one Zn, and up to 17% too large at three O. With semicore potentials, which we tried afterwards, its median miss was 18%. We found none at In or H, or in a film.", "series": "Quadrupole couplings: added H atoms in amorphous In–Ga–Zn oxide (In:Ga:Zn = 4:1:1)", "cell": {"name": "cell 5, site 165", "atoms_with_no_defect": "In48 Ga12 Zn12 O102", "side_Å": 13.17, "film's_density_g/cm³": 6.37}, "charge": "−1", "hydrogen_is": "a hydroxyl", "atoms_within_4_Å_of_the_defect_or_described_below,_by_their_numbers_in_this_cell,_xyz_in_Å": "H 174: 0.00 0.00 0.00; O 127: 0.53 -0.57 -0.59; O 76: -0.64 1.00 1.37; In 32: 1.41 -1.87 0.94; In 17: -1.60 2.14 -0.12; In 43: 0.91 0.70 -2.50; O 165: 0.01 2.33 -1.50; O 170: 2.22 -0.01 2.05; O 91: -0.03 -1.91 2.48; In 36: -1.42 -0.34 2.80; O 116: -2.97 0.78 -1.02; In 25: 3.12 1.05 0.49; In 31: 0.83 1.93 2.60; O 88: 2.89 0.73 -1.58; O 124: -0.53 -0.58 -3.52; O 90: -3.07 -1.12 1.70; O 75: 2.77 -2.37 -0.65; O 134: 0.43 -3.71 0.30; O 139: -2.70 -2.42 -1.22; In 30: 1.32 3.72 0.31; In 15: -3.84 -0.96 -0.13", "about_this_form": ["Its H is bonded as at charge +1, and metals nearby trap the two further electrons. Except in Ga-rich films with no In, such forms nearly always lie over their site's form at +1 in HSE06, even with the Fermi level at the conduction edge.", "The film doesn't go back once this defect is undone, so its changes include a lasting rearrangement."], "nuclei": [{"nucleus": "²H of atom 174", "is": "a hydroxyl's H", "neighbours_(and_how_many_O_each_metal_has)": "nearest O at 0.980 and 1.81 Å; its O has In at 2.20 Å (6 O), In at 2.32 Å (6 O)", "C_Q_MHz": {"r²SCAN": 0.249, "LAK": 0.248, "HSE06": 0.25}, "η": {"r²SCAN": 0.11, "LAK": 0.11, "HSE06": 0.11}}, {"nucleus": "¹⁷O of atom 127", "is": "a hydroxyl's O", "neighbours_(and_how_many_O_each_metal_has)": "In at 2.20 Å (6 O), In at 2.32 Å (6 O); H at 0.980 Å", "from_the_defect_Å": 0.98, "in_the_perfect_film": "In at 2.05 Å (5 O), In at 2.06 Å (5 O), In at 2.06 Å (6 O)", "moved_from_there_Å": 3.75, "in_the_perfect_film_in_r²SCAN": {"C_Q_MHz": 5.24, "η": 0.32}, "C_Q_MHz": {"r²SCAN": 6.22, "LAK": 6.02, "HSE06": 6.44}, "η": {"r²SCAN": 0.62, "LAK": 0.76, "HSE06": 0.57}}, {"nucleus": "¹¹⁵In of atom 30", "is": "a metal with a share of the trapped electrons", "neighbours": "O at 2.10, 2.12, 2.17 and 2.63 Å; nearest metal In at 2.95 Å", "from_the_defect_Å": 3.96, "in_the_perfect_film": "O at 2.06, 2.06, 2.11, 2.12, 2.52 and 2.54 Å; nearest metal In at 3.32 Å", "moved_from_there_Å": 0.51, "s_electrons_gained_in_r²SCAN": 0.12, "in_the_perfect_film_in_r²SCAN": {"C_Q_MHz": -184, "η": 0.38}, "C_Q_MHz": {"r²SCAN": 182, "LAK": 186, "HSE06": 192}, "η": {"r²SCAN": 0.32, "LAK": 0.2, "HSE06": 0.26}}], "other_atoms_within_4_Å": {"columns": "the atom (and its neighbours), its distance from the defect in Å, C_Q in MHz in the perfect film in r²SCAN, the same here in r²SCAN, LAK and HSE06, and η here in r²SCAN", "rows": ["O 76 (In3) 1.81 4.46 4.16 3.84 4.36 0.38", "In 32 (6 O, was 5 O) 2.53 371 -184 -184 -194 0.79", "In 17 (6 O) 2.67 185 101 100 105 0.73", "In 43 (6 O) 2.75 243 215 214 224 0.57", "O 165 (In4) 2.77 3.34 3.08 2.83 3.34 0.12", "O 170 (In3Ga, was In2Ga) 3.03 3.15 -1.61 -1.46 -1.62 0.21", "O 91 (In2Ga) 3.13 5.45 5.44 4.98 5.73 0.49", "In 36 (6 O) 3.16 -122 -109 -109 -117 0.46", "O 116 (In4) 3.23 -3.38 -3.22 -2.97 -3.42 0.60", "In 25 (4 O, was 5 O) 3.33 248 -256 -248 -270 0.50", "In 31 (5 O) 3.34 425 372 373 393 0.30", "O 88 (In4, was In3) 3.37 3.25 2.22 2.10 -2.31 0.95", "O 124 (In4) 3.61 2.67 -2.39 -2.23 -2.54 0.90", "O 90 (In2Zn) 3.69 4.82 -4.81 -4.42 -5.14 0.95", "O 75 (In4) 3.70 1.99 1.73 1.51 1.93 0.28", "O 134 (In4) 3.75 1.51 1.23 1.24 1.25 0.75", "O 139 (In3Ga, was In3) 3.83 3.08 2.86 2.54 3.09 0.54", "In 15 (5 O) 3.96 -298 -309 -307 -328 0.77"]}, "run_times": ["r²SCAN ground state, with core levels and field gradients, in VASP, 2 runs (174 to 175 atoms): 583 to 937 s each on 16 vCPUs (AMD EPYC).", "LAK ground state, with core levels and field gradients, in VASP (175 atoms): 1,099 s on 16 vCPUs (AMD EPYC).", "HSE06 ground state, with core levels and field gradients, in VASP (175 atoms): 3,171 s on 16 vCPUs (AMD EPYC)."]}